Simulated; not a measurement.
{"title": "A matched pair for the selective deposition of Mo: MoO₂Cl₂, with AcOH as the inhibitor, on Mo(110) and on AlN", "precursor": "MoO₂Cl₂ [dichlorodioxomolybdenum]", "inhibitor": "AcOH [acetic acid]", "co-reactant": "H₂ [hydrogen]", "series": ["Selective deposition: MoO₂Cl₂ [dichlorodioxomolybdenum], after each inhibitor, on two surfaces. The first is bare Mo(110), and the second is AlN(0001), with NH₂ on three in four of the top Al atoms and NH₃ on the rest", "Selective deposition: MoO₂Cl₂ [dichlorodioxomolybdenum], after AcOH [acetic acid], on two surfaces. The first is bare Mo(110), and the second is each member in turn"], "method": "Plane-wave PAW DFT, on periodic slabs. Learned potentials quenched any glass and proposed the poses and paths, and r²SCAN+rVV10 refined the lowest, so it gives the structures, bond lengths and charges. The other functionals' energies are single points on those structures, with hybrids only where the slab has a gap. A lower pose or path may exist, and only a few sorts of first reaction were searched. On a layer those were up to three sorts at what is left of the surface, and one attack on the inhibitor.", "known_errors": "Such calculations failed our test of whether they predict a measured selectivity. A kinetic rule, which we fixed beforehand, turned their energies into a call of growth on one surface, on the other, or with no selectivity. It was right for 22 of 50 published cases (44%), where always saying “no selectivity” is right for 25. Of the 25 selective cases it got 6 and had 3 backwards, and it called 9 of the other 25 selective. Where all the functionals agreed it was right for 19 of 38. On 24 further cases it got 11, as does that same guess. This tests the slabs, the energies and that rule together, and says nothing of any one energy's accuracy. The simpler comparisons of rates that are given here weren't tested themselves, and neither they nor the methods' agreement should be read as a forecast of whether or where a film grows. Each surface is one small, ideal patch, which is taken to stay as it is. A rate is that of the most reactive site that was found, however scarce, so a face with few such sites can seem as reactive as one with many. Steps, grain boundaries, dirt, later reactions, the precursor's decomposition in the gas and the growth of nuclei are left out, so a ratio of first steps' rates isn't a film's selectivity. This method's transition states missed our check against measurements: r²SCAN+rVV10 put 18 of 19, mostly of small molecules on silicon and metals, lower against the gas than experiments do, and was off by 0.38 eV on average (76% of their mean size, or 3.7 decades in a rate at 250 °C), and rev-vdW-DF2 by 0.30 eV (59%). A second check judged r²SCAN+rVV10's mean errors by pass marks that we fixed beforehand. Its measurements are mostly of small molecules, and its desorptions mostly of weakly bound ones, near 200 K. The 55 free-energy barriers to desorption from metals were 22% off, mostly too high, which passes, but is no better than guessing one value for all (rev-vdW-DF2 was 30% off, mostly too low, and misses). Without Au and Ag r²SCAN+rVV10's error is 32%, which would miss. The 31 on bare oxides and graphite were 18% off, which passes (rev-vdW-DF2 was 29% off, and misses). The 20 prefactors of desorption were 1.5 decades off, mostly too high, which only just passes, but is no better than guessing one value for all. The 16 free-energy barriers to a first reaction on metals were 26% off, mostly too low, which misses (rev-vdW-DF2 was 26% off, mostly too low, and misses). The 14 free-energy barriers to a layer's decomposition on metals were 51% off, mostly too high, which misses, and is no better than guessing one value for all (rev-vdW-DF2 was 50% off, and misses). The worst was four times too high, in a perfect layer that left its fragments no free site, and 3 more layers gave no value. The 10 chances that a precursor reacts at a collision were 4.2 decades off, too high in 8, which misses, and is no better than guessing one value for all (rev-vdW-DF2 was 4.0 decades off, too high in 8, and misses). About half of those references are our estimates from the dose that saturates a face, whereas the calculation is for its best site. The 12 chances that H₂ or CH₄ reacts at a collision with a metal were 1.6 decades off, too high in 12, which passes (rev-vdW-DF2 was 1.0 decades off, too high in 10, and passes). The 43 full layers' densities were 27% off, which misses. On metals the outcome was right for 42 of 43 molecules that react on heating, and 18 of 27 that leave whole, which misses. Another 5 of its slowest cases hadn't ended. No rate was checked for a precursor of Mo, Ru or Hf, on a native oxide, or for any precursor on a layer.", "definitions": "Energies are electronic ones, in eV, with no zero-point term. A binding energy, a top and a reaction energy count from the surface and the molecule apart, and are negative where they lie lower. A reaction's top is its highest saddle, or what stands in for one, and its products may lie higher still. Its barrier is that top above the whole molecule's bound state, as it's given. No barrier was searched between that state and the gas or a path's start, so the desorption barrier is taken as the binding's size. A reaction's values are those of the site where its path was followed, and its product may lie lower at another. A table of the fastest reaction's rates takes each method's own fastest at each temperature. Where an earlier saddle is given, though, it does lie between the gas and the bound state, and the top is the highest after it. But on a layer each reaction's way in from the gas was followed too, and gives the top where it's the harder step. A layer's loss counts from the intact layer, with any co-reactant apart. It's that of one of the better-held molecules, so a weaker one may go sooner, and the last ones later. A method that has no value for it is given r²SCAN+rVV10's in the fates. Those and the uptakes are a freshly dosed layer's, before any co-reactant. A star marks what is bound to the surface, and ·H a molecule or ligand that has taken up a hydrogen.", "rates": {"about": "Rates are by transition-state theory, from each named method's energies on r²SCAN+rVV10's structures, with a value for each temperature. The spread is the range of the methods' logarithms. rev-vdW-DF2 and optB88-vdW are close kin, so their agreement shows little. Gases are ideal, with their translation, rigid rotation, symmetry number and spin. Calculated vibrations are r²SCAN+rVV10's harmonic ones, of the whole molecule and of the surface's light atoms that it engages. A small imaginary one counts as real, and any under 50 cm⁻¹ is raised to that. Vibrations from the clean face are r²SCAN+rVV10's harmonic ones for the same sort of state without the inhibitor, so they leave out any entropy that crowding takes. Estimated vibrations come from a rule of ours, which turns a gas's rigid motions into soft vibrations and is fitted to calculated ones, so their prefactors are only typical ones. On 919 calculated states, most of them outside that fit, it misses the free energy's thermal part by 12% on average (about 13-fold in a rate at 280 °C), and by far more with bulky ligands, so it's shifted to match a like calculated state where there is one. Every site is taken to cover 0.2 nm², to match the calculated one, to ignore its neighbours and to trap each molecule that strikes it while it's empty. Desorption follows from that by detailed balance. Where an earlier saddle lies between the gas and the bound molecule, desorption has to cross that too. “At once” marks a constant over kT/h, about 10¹³ s⁻¹, where this theory fails and no spread is given. A reaction's rate is how fast an unreacted site is converted for good, if that were its only reaction. A product can fall back until its by-product leaves, or until a further step uses it up, which is assumed to take a second. Only the time that a site spends unreacted is counted, so a rate can exceed that step's. A reaction with no barrier, whose product lies below the bound molecule, is taken straight from the gas, with no wait as that molecule, so its rate is an upper limit. A layer's group that leaves as a molecule counts as lost only once it's in the gas. An H atom that splits off an arriving molecule on a metal is assumed not to return. The rate includes the wait for a molecule, so it can't exceed the collisions, and methods that all reach that limit may still differ on the barrier. Tunnelling, other conformers and a weakly bound molecule's free gliding are left out, so the spread isn't the whole error. These are single steps on an ideal face, and not rates of growth.", "celsius": [250, 400, 550], "pressures_Pa": {"precursor": 10, "inhibitor": 100, "co-reactant": 100}}, "surfaces": {"Mo(110)": {"is": "bare Mo(110)", "work_function_eV": {"r²SCAN+rVV10": 4.74}}, "AlN": {"is": "AlN(0001), with NH₂ on three in four of the top Al atoms and NH₃ on the rest", "note": "The slab is undoped, so the field of the crystal's spontaneous polarisation isn't screened by carriers. Its lowest empty level lies at its back, which narrows its gap and can take an adsorbate's electron.", "slab's_band_edges_from_the_vacuum_eV": {"r²SCAN+rVV10": {"highest_filled": -5.23, "lowest_empty": -2.35}, "HSE06-D3(BJ)": {"highest_filled": -5.87, "lowest_empty": -2.41}}}}, "precursor_on_the_clean_surfaces": {"Mo(110)": {"cell": "1.12 nm², 64 atoms before the gas, 3×3 k-points and 540 eV", "doubts": ["Some of these results are doubtful; see the notes after them."], "whole_molecule": {"held_by": "4 bonds between its Mo and the face's Mo, 4 bonds between its O and the face's Mo and 5 bonds between its Cl and the face's Mo", "shortest_distances_Å": {"its Mo to the face's Mo": 2.39, "its O to the face's Mo": 1.91, "its Cl to the face's Mo": 2.51}, "its_most_stretched_bond": "Mo–Cl, by 27%", "bader_charge_of_the_bound_molecule_e": -2.42, "binding_energy_eV": {"r²SCAN+rVV10": -5.06, "rev-vdW-DF2": -4.54, "optB88-vdW": -4.52, "spread": "0.54 eV (11%)"}, "vibrations": "calculated", "desorption": {"log10_prefactor_per_second_at_400_C": 17.6, "log10_rate_constant_per_second": {"r²SCAN+rVV10": [-30.1, -19.5, -12.7], "rev-vdW-DF2": [-25.1, -15.5, -9.5], "optB88-vdW": [-24.9, -15.4, -9.4], "spread": [5.2, 4.1, 3.3]}}}, "fastest_reaction_by_r²SCAN+rVV10_at_400_C": {"equation": "MoO₂Cl₂ → MoO₂Cl* + Cl*", "doubts": ["Some of these results are doubtful; see the notes after them."], "sort": "scission of its Mo–Cl bond", "bader_charge_of_the_gas's_atoms_at_its_end_e": -2.71, "reaction_energy_eV": {"r²SCAN+rVV10": -5.98, "rev-vdW-DF2": -5.35, "optB88-vdW": -5.3, "spread": "0.68 eV (11%)"}, "vibrations": "calculated", "notes_on_the_results": {"doubts": ["No barrier was found on the path to its product, so its rate is an upper limit.", "Its reaction energy is that of a lower form of the product, to which no way was calculated."]}}, "other_reactions": [{"equation": "MoO₂Cl₂ → MoOCl* + O* + Cl*, in which further bonds part too", "doubts": ["Some of these results are doubtful; see the notes after them."], "r²SCAN+rVV10": {"reaction_energy_eV": -6.15}, "notes_on_the_results": {"doubts": ["Another proposed path, which might be lower, came to nothing in DFT.", "One of its bonds parts where no saddle was located, so its saddle is that of another stage.", "Bonds other than its own changed too, and the energies include that."]}}], "notes_on_the_results": {"doubts": ["The bound molecule has a bond far longer than in the gas (Mo–Cl, by 27%), so it's only loosely called whole.", "The single point of the bound molecule has a force of 0.18 eV/Å, where the run that made its structure had 0.02. That run had no spin, and the single point has moments."]}}, "AlN": {"cell": "1.00 nm², 144 atoms before the gas, 1×1 k-points and 540 eV", "doubts": ["Some of these results are doubtful; see the notes after them."], "whole_molecule": {"held_by": "1 bond between its Mo and the face's N, 3 hydrogen bonds between its O and the face's H and 3 hydrogen bonds between its Cl and the face's H", "shortest_distances_Å": {"its Mo to the face's N": 1.78, "its O to the face's H": 1.53, "its Cl to the face's H": 2.18}, "its_most_stretched_bond": "Mo–Cl, by 15%", "bader_charge_of_the_bound_molecule_e": -0.87, "binding_energy_eV": {"r²SCAN+rVV10": -0.87, "rev-vdW-DF2": -0.64, "optB88-vdW": -0.75, "HSE06-D3(BJ)": -1.11, "ωB97M-V": -0.66, "spread": "0.47 eV (54%)"}, "vibrations": "calculated and estimated", "desorption": {"log10_prefactor_per_second_at_400_C": 13.4, "log10_rate_constant_per_second": {"r²SCAN+rVV10": [9.6, 10.4, 11.0], "rev-vdW-DF2": [9.9, 10.7, 11.2], "optB88-vdW": [9.8, 10.6, 11.1], "HSE06-D3(BJ)": [8.7, 9.8, 10.5], "ωB97M-V": [8.6, 9.7, 10.3], "spread": [1.3, 1.0, 0.9]}}}, "fastest_reaction_by_r²SCAN+rVV10_at_400_C": {"equation": "N–H* + MoO₂Cl₂ → N–MoO₂Cl* + HCl", "doubts": ["Some of these results are doubtful; see the notes after them."], "sort": "exchange of its Cl with the face's N–H", "lengths_at_its_top_Å": {"N–H, parting": 1.03, "Mo–Cl, parting": 2.46, "Mo–N, forming": 2.08}, "reaction_energy_with_the_by_product_in_the_gas_eV": {"r²SCAN+rVV10": -0.24, "rev-vdW-DF2": -0.18, "optB88-vdW": -0.26, "HSE06-D3(BJ)": -0.52, "ωB97M-V": -0.23, "spread": "0.34 eV (142%)"}, "the_same_with_the_product_settled_to_a_lower_form_which_the_rates_do_not_use_eV": {"r²SCAN+rVV10": -0.38, "rev-vdW-DF2": -0.3, "optB88-vdW": -0.39, "HSE06-D3(BJ)": -0.65, "ωB97M-V": -0.42, "spread": "0.35 eV (92%)"}, "desorption_barrier_of_the_by_product_eV": {"r²SCAN+rVV10": 0.94, "rev-vdW-DF2": 0.84, "optB88-vdW": 0.87, "HSE06-D3(BJ)": 1.0, "ωB97M-V": 0.77, "spread": "0.23 eV (24%)"}, "vibrations": "calculated", "log10_prefactor_per_second_at_400_C": 13.4, "notes_on_the_results": {"doubts": ["Its saddle is very loose, or another motion's.", "At its path's end the HCl has given its proton to another atom, so its desorption energy includes its forming again.", "A path with a saddle 0.17 eV lower was passed over, for its poorer product or its other stages."]}}, "other_reactions": [{"equation": "N–H* + MoO₂Cl₂ → N–MoOCl₂(OH)*", "doubts": ["Some of these results are doubtful; see the notes after them."], "r²SCAN+rVV10": {"earlier_saddle_on_the_way_to_the_bound_molecule_eV": -0.45, "reaction_energy_eV": -1.07}, "notes_on_the_results": {"doubts": ["At 400 °C its product mostly falls back.", "The bound molecule, or a like form of it, lies on its path, past a saddle at -0.45 eV in r²SCAN+rVV10. That saddle counts in the rate from the gas and in desorption, though another way in might be lower. The top that is given is the highest after it, and its vibrations are estimated.", "Its reaction energy is that of a lower form of the product, to which no way was calculated."]}}], "notes_on_the_results": {"doubts": ["2 of the face's protons moved to, or well towards, another atom under the bound molecule. The binding includes that, and no barrier to it was searched for."]}}}, "inhibitor_on_the_clean_surfaces": {"Mo(110)": {"cell": "1.12 nm², 64 atoms before the gas, 3×3 k-points and 540 eV", "doubts": ["Some of these results are doubtful; see the notes after them."], "whole_molecule": {"held_by": "1 bond between its C and the face's Mo and 4 bonds between its O and the face's Mo", "shortest_distances_Å": {"its C to the face's Mo": 2.16, "its O to the face's Mo": 2.13}, "its_most_stretched_bond": "C–O, by 20%", "bader_charge_of_the_bound_molecule_e": -1.01, "binding_energy_eV": {"r²SCAN+rVV10": -1.94, "rev-vdW-DF2": -1.69, "optB88-vdW": -1.72, "spread": "0.25 eV (13%)"}, "vibrations": "calculated", "desorption": {"log10_prefactor_per_second_at_400_C": 18.4, "log10_rate_constant_per_second": {"r²SCAN+rVV10": [0.3, 4.4, 6.9], "rev-vdW-DF2": [2.8, 6.3, 8.5], "optB88-vdW": [2.5, 6.1, 8.3], "spread": [2.5, 1.9, 1.6]}}}, "fastest_reaction_by_r²SCAN+rVV10_at_400_C": {"equation": "AcOH → C₂H₃O* + O* + H*, in which further bonds part too", "sort": "scission of its O–H bond", "lengths_at_its_top_Å": {"O–H, parting": 1.26}, "bader_charge_of_the_gas's_atoms_at_its_end_e": -2.68, "barrier_eV": {"r²SCAN+rVV10": 0.53, "rev-vdW-DF2": 0.48, "optB88-vdW": 0.53, "spread": "0.05 eV (9%)"}, "reaction_energy_eV": {"r²SCAN+rVV10": -4.46, "rev-vdW-DF2": -4.04, "optB88-vdW": -4.04, "spread": "0.42 eV (9%)"}, "vibrations": "calculated", "log10_prefactor_per_second_at_400_C": 13.2, "notes_on_the_results": {"doubts": ["Bonds other than its own changed too, and the energies include that."]}}, "log10_rate_of_the_fastest_reaction_per_site_per_second": {"r²SCAN+rVV10": [5.5, 5.4, 5.4], "rev-vdW-DF2": [5.5, 5.4, 5.4], "optB88-vdW": [5.5, 5.4, 5.4], "spread": [0.0, 0.0, 0.0]}, "other_reactions": [{"equation": "AcOH → C₂H₃O₂* + H*, by C–H scission", "doubts": ["Some of these results are doubtful; see the notes after them."], "r²SCAN+rVV10": {"reaction_energy_eV": -2.2}, "notes_on_the_results": {"doubts": ["Its reaction energy is that of a lower form of the product, to which no way was calculated."]}}], "notes_on_the_results": {"doubts": ["The bound molecule has a bond far longer than in the gas (C–O, by 20%), so it's only loosely called whole."]}}, "AlN": {"cell": "1.00 nm², 144 atoms before the gas, 1×1 k-points and 540 eV", "whole_molecule": {"held_by": "1 hydrogen bond between its H and the face's N and 2 hydrogen bonds between its O and the face's H", "shortest_distances_Å": {"its H to the face's N": 1.6, "its O to the face's H": 2.27}, "its_most_stretched_bond": "O–H, by 8%", "bader_charge_of_the_bound_molecule_e": -0.1, "binding_energy_eV": {"r²SCAN+rVV10": -0.63, "rev-vdW-DF2": -0.54, "optB88-vdW": -0.61, "HSE06-D3(BJ)": -0.58, "ωB97M-V": -0.57, "spread": "0.09 eV (14%)"}, "vibrations": "calculated", "desorption": {"log10_prefactor_per_second_at_400_C": 16.4, "log10_rate_constant_per_second": {"r²SCAN+rVV10": [11.2, 12.3, 13.1], "rev-vdW-DF2": [12.1, 13.1, "at once"], "optB88-vdW": [11.3, 12.5, 13.2], "HSE06-D3(BJ)": [11.7, 12.7, "at once"], "ωB97M-V": [11.8, 12.8, "at once"], "spread": [0.9, 0.8, null]}}}, "fastest_reaction_by_r²SCAN+rVV10_at_400_C": {"equation": "AcOH → C₂H₃O₂* + H*", "doubts": ["Some of these results are doubtful; see the notes after them."], "sort": "a reaction in which its O–H bond parts", "lengths_at_its_top_Å": {"O–H, parting": 1.11, "H–N, forming": 1.44}, "bader_charge_of_the_gas's_atoms_at_its_end_e": -0.33, "barrier_eV": {"r²SCAN+rVV10": 0.0, "rev-vdW-DF2": 0.01, "optB88-vdW": 0.01, "HSE06-D3(BJ)": 0.02, "ωB97M-V": 0.05, "spread": "0.05 eV"}, "reaction_energy_eV": {"r²SCAN+rVV10": -0.86, "rev-vdW-DF2": -0.76, "optB88-vdW": -0.84, "HSE06-D3(BJ)": -0.82, "ωB97M-V": -0.75, "spread": "0.11 eV (13%)"}, "vibrations": "calculated", "log10_prefactor_per_second_at_400_C": 12.3, "notes_on_the_results": {"doubts": ["By r²SCAN+rVV10 at 400 °C its product mostly falls back, so its rate rests on the assumed further step, and would be higher if that is quicker."]}}, "log10_rate_of_the_fastest_reaction_per_site_per_second": {"r²SCAN+rVV10": [-4.3, -6.0], "rev-vdW-DF2": [-5.3, -6.8, -7.7], "optB88-vdW": [-4.5, -6.2, -7.2], "HSE06-D3(BJ)": [-4.8, -6.4, -7.3], "ωB97M-V": [-5.4, -6.9, -7.8]}, "other_reactions": [{"equation": "NH₂* + AcOH → OAc* + NH₃", "doubts": ["Some of these results are doubtful; see the notes after them."], "r²SCAN+rVV10": {"reaction_energy_with_the_by_product_in_the_gas_eV": -0.65}, "notes_on_the_results": {"doubts": ["Another proposed path, which might be lower, came to nothing in DFT."]}}]}}, "inhibitor_layers": {"Mo(110)": {"form": "a layer of C₂H₃O and O from AcOH, held by C–Mo and O–Mo bonds (AcOH → C₂H₃O* + O* + ½ H₂)", "doubts": ["Some of these results are doubtful; see the notes after them."], "molecules_in_the_cell": 6, "molecules_per_nm2": 3.9, "height_Å": 3.7, "bonds_to_the_face_of_its_largest_fragment": {"C–Mo": {"for_each_molecule": 2.8, "mean_Å": 2.27}, "O–Mo": {"for_each_molecule": 2.7, "mean_Å": 2.21}}, "share_of_the_face_hidden_from_above": 0.85, "widest_opening_from_above_Å": 1.7, "widest_opening_with_one_missing_Å": 2.7, "energy_of_adding_the_first_eV": {"r²SCAN+rVV10": -3.98, "rev-vdW-DF2": -3.7, "optB88-vdW": -3.73, "spread": "0.28 eV (7%)"}, "loss_by_heat": {"equation": "C₂H₃O* → CH₃* + CO*", "doubts": ["An acid's layer on a metal may also decompose by C–O or C–H scission, which wasn't searched, and so may go far sooner than this.", "Some of these results are doubtful; see the notes after them."], "vibrations": "calculated and estimated", "notes_on_the_results": {"doubts": ["By r²SCAN+rVV10 at 400 °C its product mostly falls back, so its rate of crossing is an upper limit on its decomposing by this path.", "In C₂H₃O* → CH₃* + CO* nothing was followed to the gas. Its products lie where the path ended, which may be far above their lowest places. So the molecule may decompose nearly as fast as it crosses that top."]}}, "loss_by_H₂": {"equation": "C₂H₃O* + H₂ → C₂H₄O + H*", "doubts": ["Some of these results are doubtful; see the notes after them."], "vibrations": "calculated", "notes_on_the_results": {"doubts": ["The layer is crowded, in that its weakest molecule gains 1.1 eV less than a lone one in r²SCAN+rVV10. Any one molecule's loss can relieve that, so a fast loss may only thin the layer."]}}, "notes_on_the_results": {"doubts": ["A lone molecule's first product reacted further as DFT relaxed it, and the layer is of what it became. In a crowded layer that might not happen."]}}, "AlN": {"no_layer": "No layer was built, since by r²SCAN+rVV10 the whole molecule leaves within a second even at 100 °C, and no reaction that was found would leave a lasting product within an hour at 1 kPa and up to 400 °C."}}, "precursor_on_a_full_layer": {"Mo(110)": {"note": "These take the layer as given, though r²SCAN+rVV10 doesn't show it to stay at 250 or 400 or 550 °C.", "cell": "1.54 nm², with 130 atoms in the slab and its layer, 2×2 k-points and a cutoff of 540 eV", "whole_molecule": {"held_by": "bonding of its Mo to the face's Mo, bonding of its O to the face's Mo and bonding of its Mo to an inhibitor's O", "shortest_distances_Å": {"its O to the face's Mo": 2.07, "its Mo to the face's Mo": 2.7}, "height_of_its_Mo_above_the_undisturbed_layer's_highest_heavy_atom_Å": -0.4, "bader_charge_of_the_bound_molecule_e": -0.82, "binding_energy_eV": {"r²SCAN+rVV10": -2.13, "rev-vdW-DF2": -1.71, "optB88-vdW": -1.89, "spread": "0.42 eV (20%)"}, "vibrations": "estimated", "desorption": {"log10_prefactor_per_second_at_400_C": 18.2, "log10_rate_constant_per_second": {"r²SCAN+rVV10": [-1.3, 3.0, 5.8], "rev-vdW-DF2": [2.8, 6.3, 8.4], "optB88-vdW": [1.0, 4.9, 7.3], "spread": [4.1, 3.3, 2.6]}}}, "fastest_reaction_by_r²SCAN+rVV10_at_400_C": {"equation": "MoO₂Cl₂ → MoOCl₂* + O*", "doubts": ["Some of these results are doubtful; see the notes after them."], "sort": "scission of its Mo–O bond", "lengths_at_its_top_Å": {"Mo–O, parting": 3.12}, "barrier_eV": {"r²SCAN+rVV10": 0.09, "rev-vdW-DF2": 0.11, "optB88-vdW": 0.07, "spread": "0.04 eV"}, "top_eV": {"r²SCAN+rVV10": -2.05, "rev-vdW-DF2": -1.59, "optB88-vdW": -1.82, "spread": "0.46 eV (22%)"}, "reaction_energy_eV": {"r²SCAN+rVV10": -2.68, "rev-vdW-DF2": -2.15, "optB88-vdW": -2.37, "spread": "0.53 eV (20%)"}, "vibrations": "estimated", "log10_prefactor_per_second_at_400_C": 13.2, "notes_on_the_results": {"doubts": ["The single point of the reaction's top lies 0.25 eV below the run that made its structure, so the two are probably in different electronic states."]}}, "log10_rate_of_the_fastest_reaction_per_site_per_second": {"r²SCAN+rVV10": [4.2, 3.8, 1.7], "rev-vdW-DF2": [3.9, 1.2, -1.6], "optB88-vdW": [4.1, 2.8, -0.2], "spread": [0.3, 2.6, 3.3]}, "other_reactions": [{"equation": "MoO₂Cl₂ → MoO₂Cl* + Cl*", "doubts": ["Some of these results are doubtful; see the notes after them."], "r²SCAN+rVV10": {"reaction_energy_eV": -1.71}, "notes_on_the_results": {"doubts": ["No barrier was found.", "At 400 °C its product mostly falls back.", "That nothing hinders its way from the gas is the learned potential's finding alone.", "Its product is a lower form that another search met, perhaps at another place, and no path to that form was searched."]}}, {"equation": "[O]* + MoO₂Cl₂ → Cl* + [O]MoO₂Cl*, where the inhibitor's group is in square brackets", "doubts": ["What leaves is a radical, with one unpaired electron.", "Some of these results are doubtful; see the notes after them."], "r²SCAN+rVV10": {"top_eV": -0.8, "reaction_energy_eV": -1.59}, "notes_on_the_results": {"doubts": ["At 400 °C its product mostly falls back.", "Its saddle wasn't followed down to the reactants and the products.", "The surface without what leaves was built afresh from the undisturbed layer, which gave a lower form than the search's own. No path to that form was searched."]}}, {"equation": "MoO₂Cl₂ → its products* (Mo–Cl parted)", "doubts": ["Some of these results are doubtful; see the notes after them."], "r²SCAN+rVV10": {"reaction_energy_eV": -1.71}, "notes_on_the_results": {"doubts": ["No barrier was found.", "At 400 °C its product mostly falls back.", "That nothing hinders its way from the gas is the learned potential's finding alone."]}}]}}, "precursor_on_a_layer_with_one_molecule_missing": {"Mo(110)": {"note": "These take the layer as given, though r²SCAN+rVV10 doesn't show it to stay at 250 or 400 or 550 °C.", "cell": "1.54 nm², with 123 atoms in the slab and its layer, 2×2 k-points and a cutoff of 540 eV", "not_searched": ["No further reaction was searched, since in the learned potential the precursor reacts freely with the face itself."], "whole_molecule": {"held_by": "bonding of its Mo to the face's Mo, bonding of its O to the face's Mo and bonding of its Cl to the face's Mo", "shortest_distances_Å": {"its O to the face's Mo": 2.14, "its Mo to the face's Mo": 2.8}, "height_of_its_Mo_above_the_undisturbed_layer's_highest_heavy_atom_Å": -0.6, "bader_charge_of_the_bound_molecule_e": -1.23, "binding_energy_eV": {"r²SCAN+rVV10": -2.67, "rev-vdW-DF2": -2.25, "optB88-vdW": -2.3, "spread": "0.42 eV (16%)"}, "vibrations": "estimated", "desorption": {"log10_prefactor_per_second_at_400_C": 18.2, "log10_rate_constant_per_second": {"r²SCAN+rVV10": [-6.5, -1.0, 2.5], "rev-vdW-DF2": [-2.5, 2.2, 5.1], "optB88-vdW": [-2.9, 1.8, 4.8], "spread": [4.0, 3.2, 2.6]}}}, "fastest_reaction_by_r²SCAN+rVV10_at_400_C": {"equation": "MoO₂Cl₂ → its products* (Mo–O parted)", "doubts": ["Some of these results are doubtful; see the notes after them."], "sort": "the reaction of a pose as DFT relaxed it", "reaction_energy_eV": {"r²SCAN+rVV10": -3.03, "rev-vdW-DF2": -2.57, "optB88-vdW": -2.63, "spread": "0.46 eV (15%)"}, "vibrations": "estimated", "notes_on_the_results": {"doubts": ["No barrier was found on the path to its product, so its rate is an upper limit.", "That nothing hinders its way from the gas is the learned potential's finding alone."]}}, "log10_rate_of_the_fastest_reaction_per_site_per_second": {"r²SCAN+rVV10": [4.2, 4.2, 3.6], "rev-vdW-DF2": [4.2, 4.0, 2.6], "optB88-vdW": [4.2, 4.1, 3.0], "spread": [0.0, 0.2, 1.0]}, "other_reactions": [{"equation": "MoO₂Cl₂ → MoO₂Cl* + Cl*", "r²SCAN+rVV10": {"top_eV": -2.52, "reaction_energy_eV": -3.21}}]}}, "run_times": {"about": "Measured hours of all the calculations that this pair draws on, most of which other records share. A card is a GPU.", "programs": ["dft", "dft", "PET-MAD-S 1.6.0", "simple-dftd3 1.7"], "r²SCAN+rVV10": {"core_hours": 1001.72, "card_hours": 0.24}, "rev-vdW-DF2": {"core_hours": 155.47}, "optB88-vdW": {"core_hours": 141.75}, "HSE06-D3(BJ)": {"core_hours": 0.98, "card_hours": 0.1}, "ωB97M-V": {"core_hours": 5.08, "card_hours": 0.17}, "searches, and other runs": {"core_hours": 370.75, "card_hours": 0.21}}}